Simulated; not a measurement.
{"formula": "Sn3O4", "space_group": "P2_1/c", "property": "point defect", "of": {"defect": "C on O's site", "site": ["O", "4e", 0.2313, 0.6802, 0.5028]}, "method": {"name": "DD-RSH-CAM supercell at one k-point, with the atoms relaxed from where r²SCAN+rVV10 left them after a search in PBEsol, and corrected for its size, with r²SCAN+rVV10's changes of energy in a larger supercell of 112 atoms", "program": "VASP 6.6.1, with our DFT code for the band gap and the permittivities, and pydefect 0.10.1 for the correction", "known_error": "Four deep acceptors' levels were 0.4 to 1.2 eV deeper than measured; those tests had no larger supercell and no relaxation in the hybrid."}, "notes": ["Only the nearest neighbours are listed, so longer bonds may be left out. An element's sites are numbered in the order in which the structure lists them.", "In our tests on nine oxides of Zn, Cd or main-group metals, DD-RSH-CAM's gap was always wider than the measured one, by 0.7 eV on average. So this gap may be too wide, and levels may lie nearer one edge or both than is given.", "The remaining notes are on the crystal's structure and ground state.", "The gap in r²SCAN+rVV10 is typically 20 to 30% too narrow, by our tests."], "caution": "Some of these results are doubtful; see the notes after them.", "structure": {"cell": {"a": 8.142, "b": 4.843, "c": 5.751, "beta": 94.85}, "sites": [["Sn", "2a", 0, 0, 0], ["Sn", "4e", 0.3263, 0.0018, 0.7091], ["O", "4e", 0.0965, 0.1975, 0.7245], ["O", "4e", 0.2313, 0.6802, 0.5028]], "relaxed_in": "r²SCAN+rVV10", "starting_structure": "a calculated one from the Materials Cloud three-dimensional crystals database, as copied in the data set Massive Atomic Diversity"}, "values": {"host_band_gap_eV": 2.91, "stable_charges": null, "transition_levels": [{"charges": "+4/+2", "above_valence_band_eV": 0.51, "below_conduction_band_eV": 2.4}, {"charges": "+2/+1", "above_valence_band_eV": 0.74, "below_conduction_band_eV": 2.17}, {"charges": "+1/-1", "above_valence_band_eV": null, "below_conduction_band_eV": null}, {"charges": "-1/-2", "above_valence_band_eV": 2.42, "below_conduction_band_eV": 0.49}]}, "ground_state": {"method": "r²SCAN+rVV10", "program": "our DFT code", "energy_above_hull_meV_per_atom": 25, "magnetic_order": "none"}, "notes_on_the_results": {"notes": ["Charges from +4 to −2 were calculated, in a supercell of 56 atoms whose images lie 9.7 Å apart. There, at one mean-value k-point, away from Γ, VASP relaxed 95 defect structures with PBEsol, and then, with r²SCAN+rVV10, the best at each charge that the defect held. A relaxation stops, often at its first step in the second functional, once it is predicted to gain under 4 meV more in the first or 8 meV in the second, and that gain is counted. One that runs out of steps may have up to 50 meV left. The size correction (after Kumagai and Oba) uses a static permittivity of 10.6 to 11.9 by axis. Each of two sites of O had its own search through the charges. The numbers here are for the site O2, on which the defect costs least in r²SCAN+rVV10, to within 0.05 eV, at a charge of +1.", "VASP then relaxed the perfect cell and eight of the defect's structures in DD-RSH-CAM, on the same lattice but without dispersion forces. The perfect cell's atoms moved by up to 0.05 Å, which gained 0.33 eV, and the defect's structures were given the same moves beforehand. The valence-band top is the perfect cell's highest level, moved by r²SCAN's step from its k-point to the true top. The gap of 2.91 eV is DD-RSH-CAM's by our DFT code on r²SCAN's structure, plus the 0.06 eV by which relaxing widened it at the cell's k-point. These values leave out spin–orbit coupling, which hardly changes the ground state's gap. DD-RSH-CAM's share of exact exchange falls from 100% at short range to 18% at long range, which is the inverse of the crystal's electronic permittivity, and is half way between at 0.4 Å.", "The study in r²SCAN has these doubts. The closed shell at a charge of 0 came out unstable beside a stable open one, from whose structure it wasn't started. So a lower form or spin of it may have been missed, and its energy and levels aren't settled. That charge may be the lowest in mid-gap, so the energy there isn't settled. The hybrid started only from its structures, so a level beside a charge of 0 isn't settled here either.", "With r²SCAN+rVV10, VASP also relaxed the states that are stable or nearly so in a larger supercell, of 112 atoms whose images lie 12.7 Å apart, and corrected them likewise. That changed their energies by +0.21 eV at +4, +0.29 eV at +3, +0.18 eV at +2, +0.08 eV at +1, +0.04 eV at 0, +0.01 eV at −1 and 0.00 eV at −2. DD-RSH-CAM wasn't run in that cell, and its energies at those charges are given the same changes. A still larger cell might move a level by up to as much again, either way.", "As the Fermi level rises through the gap, the defect's charge seems to go from +4 to +2, then +1, then −1, then −2. (+4/+2) lies 0.51 eV above the valence-band top and 2.40 eV below the conduction-band bottom. It takes more than one electron at once (negative U), and there the charge +3 lies 0.23 eV higher. (+2/+1) lies 0.74 eV above the valence-band top and 2.17 eV below the conduction-band bottom. (+1/−1) isn't settled, and came out 0.86 eV above the valence-band top and 2.05 eV below the conduction-band bottom. It takes more than one electron at once (negative U), and there the charge 0 lies 0.22 eV higher. (−1/−2) lies 2.42 eV above the valence-band top and 0.49 eV below the conduction-band bottom.", "Counting from the valence-band top, the study from r²SCAN+rVV10's energies, in HSE06's gap of 2.5 eV, has (+4/+2) at 0.29 eV; (+2/+1) at 0.29 eV; (+1/−1) at 0.64 eV; (−1/−2) at 2.12 eV. That puts (+4/+2) 2.20 eV, (+2/+1) 2.20 eV, (+1/−1) 1.85 eV and (−1/−2) 0.37 eV below HSE06's conduction-band bottom. Not all of that study's levels are settled.", "At a charge of −2, it has 3 Sn at 2.07 to 2.11 Å, where O had 3 Sn at 2.04 to 2.09 Å, and lies 0.5 Å off the site. At a charge of −1, with one unpaired electron and 75% of the atoms' spin on one C, it has 3 Sn at 2.13 to 2.16 Å, where O had 3 Sn at 2.04 to 2.09 Å. At a charge of +1, with one unpaired electron and 69% of the atoms' spin on one C, one Sn and one O, it has 1 O at 1.36 Å and 2 Sn at 2.19 to 2.23 Å, where O had 3 Sn at 2.04 to 2.09 Å (of which 1 Sn is now 2.26 Å away), and lies 0.6 Å off the site, and one O atom has moved 1.0 Å towards the defect's site. At a charge of +2, it has 1 O at 1.24 Å and 1 Sn at 2.16 Å, where O had 3 Sn at 2.04 to 2.09 Å (of which 2 Sn are now 2.52 to 2.55 Å away), and lies 0.9 Å off the site, and one O atom has moved 1.6 Å off its site. At a charge of +4, it has 1 O at 1.15 Å, where O had 3 Sn at 2.04 to 2.09 Å (of which 3 Sn are now 2.67 to 3.62 Å away), and lies 1.7 Å off the site, and one Sn atom has moved 1.3 Å away from the defect's site.", "The defect's own relaxation in DD-RSH-CAM gained 0.11 eV at +4, 0.06 eV at +3, 0.09 eV at +2, 0.03 eV at +1, 0.04 eV at 0, 0.03 eV at −1 and 0.03 eV at −2.", "The following capture's numbers are only for information, and aren't settled, since one of its two states isn't counted as stable. At a charge of +1 the defect can capture an electron from the conduction-band bottom, which frees 1.82 eV. The atoms then move, by 2.2 amu^½ Å in mass-weighted distance, and give 0.55 eV to phonons, so the emission peaks at 1.28 eV. Of that relaxation, 0.17 eV is the correction for the cell's size, mostly for the ions' polarisation beyond it. The motion and its forces are only those within the cell. By the forces that set off that motion, the phonons' mean energy is 77 meV, and so the Huang–Rhys factor is 7.1. That makes the band 0.48 eV wide at half its height in the cold, and 0.51 eV at 300 K. The two states' parabolas cross 0.74 eV up, which is the classical barrier to capture without light. Any error in DD-RSH-CAM's gap passes into these energies. This capture is at the level (+1/0), 1.09 eV above the valence-band top and 1.82 eV below the conduction-band bottom. That isn't among the levels above, since the state at a charge of 0 misses being stable by 0.22 eV where it comes nearest. In that state, it has 1 O at 1.46 Å and 3 Sn at 2.18 Å, where O had 3 Sn at 2.04 to 2.09 Å, and lies 0.5 Å off the site, and one O atom has moved 1.0 Å towards the defect's site.", "The levels on the other site are only for information, and are from r²SCAN+rVV10's energies in the first supercell, counted from HSE06's valence-band top. On O1 it costs 0.16 eV more in mid-gap, and has (+4/+3) at 0.04 eV; (+3/+2) at 0.18 eV; (+2/−1) at 0.68 eV; (−1/−2) at 1.83 eV."]}, "run_times": {"this_property": ["Our DFT code, r²SCAN DFPT permittivity and Born charges with their ground state (14 atoms, 72 k-points, further k-points of its own for the field's response): 20 s on 16 vCPUs (AMD EPYC).", "Our DFT code, RPA@r²SCAN dielectric matrix at one q-point with its ground state (14 atoms, 2 k-points, 943 empty bands, 150 eV screening cutoff): 31 s on 16 vCPUs (AMD EPYC).", "Our DFT code, DD-RSH-CAM single point (14 atoms, 48 k-points): 40 s on 16 vCPUs (AMD EPYC).", "Our DFT code, DD-RSH-CAM's screened stand-in single point with band energies (14 atoms, 48 k-points, bands at 7 k-points): 2.0 min on 16 vCPUs (AMD EPYC).", "Our DFT code, r²SCAN single point, 2 runs (14 atoms): 6 s (48 k-points) and 15 s (160 k-points) on 4 vCPUs.", "Our DFT code, r²SCAN single point with band energies, 4 runs (14 atoms): from 7 s (48 k-points, bands at 24 k-points) to 20 s (48 k-points, bands at 97 k-points) on 4 vCPUs, summing to 46 s.", "Our DFT code, HSE06 single point with band energies (14 atoms, 48 k-points, bands at 7 k-points): 1.8 min on 16 vCPUs (AMD EPYC).", "Our DFT code, r²SCAN DFPT Γ-point phonons, permittivity and Born charges with their ground state (14 atoms, 72 k-points, further k-points of its own for the field's response): 45 s on 16 vCPUs (AMD EPYC).", "pydefect, finite-size charge corrections, 120 runs: 2 to 6 s each on 4 vCPUs (AMD EPYC), summing to 5.9 min.", "Its runs, timed or not, include those on the perfect crystal, and the semilocal search for the defect's structures."]}}